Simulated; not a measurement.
{"formula": "BaSnSiS4", "space_group": "P2_1/m", "property": "Bader charges", "method": {"name": "r²SCAN+rVV10, with Bader's analysis of the density", "program": "our DFT code", "known_error": "In our tests on over 100 crystals, our DFT code's and VASP's mean charges of an element differed by 0.01 e in the median, and by about 0.3 e at most, in perchlorates, where our DFT code's match a calculation with all the electrons."}, "notes": ["Sites are numbered by element in the order of the structure's list, and are given only where an element's atoms differ by 0.05 e or more.", "A Bader charge is not an oxidation state: in a salt it's usually smaller, and in an alloy it also counts how the atoms share the space.", "Our own script averages the atoms' charges, and gives any maximum of the density on a bond between two like atoms of a non-metal or metalloid to those atoms.", "The values leave out spin–orbit coupling.", "The remaining notes are on the crystal's structure and ground state.", "The gap in r²SCAN+rVV10 is typically 20 to 30% too narrow, by our tests."], "structure": {"cell": {"a": 6.291, "b": 6.634, "c": 9.07, "beta": 112.49}, "sites": [["Ba", "2e", 0.1706, 0.25, 0.4129], ["Sn", "2e", 0.3008, 0.25, 1.0103], ["Si", "2e", 0.7104, 0.25, 0.7886], ["S", "2e", 0.9416, 0.25, 0.6711], ["S", "2e", 0.8967, 0.25, 0.0423], ["S", "4f", 0.5007, 0.0086, 0.2766]], "relaxed_in": "r²SCAN+rVV10", "starting_structure": "a calculated one from the Alexandria database"}, "values": {"mean_charges_e": {"Ba": 1.53, "Sn": 1.13, "Si": 2.72, "S": -1.34}, "charges_of_unlike_sites_e": {"S1": -1.41, "S2": -1.29, "S3": -1.34}, "mean_basin_volumes_Å3": {"Ba": 26.9, "Sn": 23.6, "Si": 5.3, "S": 29.8}}, "ground_state": {"method": "r²SCAN+rVV10", "program": "our DFT code", "energy_above_hull_meV_per_atom": 21, "magnetic_order": "none"}, "run_times": {"this_property": ["Our DFT code, r²SCAN+rVV10 single point with Bader charges (14 atoms, 120 k-points): 16 s on 16 vCPUs (AMD EPYC)."]}}